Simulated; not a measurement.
{"subject": "A step of wet etching: the Sn–O bond of Sn(OH)₃–OGa(OH)₂(H₂O), attacked in water by H₃PO₄, with 3 further water molecules", "context": "The cluster is a free molecule that stands for one site of an oxide of In, Ga, Zn or Sn, such as IGZO or ITO, with no lattice to hold it. A metal starts with at most four neighbours here, fewer than it has in many solids, and so may react far more easily than its film. Its levels include its uptake of water, which is taken to be fast, so they aren't like for like with a nonmetal's. It can take up only the case's own few waters, which it shares with any second metal, so it may still have too few. The etchant is met in hot phosphoric acid. Clusters and etchants are crossed systematically, so this needn't be a workable etch, and one step's rate isn't a film's etch rate.", "cluster_smiles": "[OH][Ga]([OH])(<-[OH2])[O:2][Sn:1]([OH])([OH])[OH]", "etchant_smiles": "[OH:3]P(O)(O)=O", "numbered_atoms": "1 is the centre, 2 leaves it, and 3 or an atom like it attacks. Protons on N, O, S and halogens are free to move, so the names are of the starting forms.", "total_charge": 0, "method": {"search": "A learned potential (OrbMol-v2), with a correction for the solvent that we fitted to DFT, searched at random for the complexes, intermediates and saddles, with protons passing directly or by way of the other molecules. It kept only paths on which the named etchant breaks the named bond, though a water may bind the centre too, and which leave the cluster's other bonds whole. So an attack by another of the molecules, on another bond or on a capping group may be faster. It also left out structures with a further bridge to a metal, which can be much lower. Most of that search ran on a quicker network that we taught to copy the potential, which then refined the lowest. A second search tried more of the waters on each metal, and other ways of sharing them and their protons, at the minima and saddles of the likelier paths, and a third did so again at those that then seemed to decide the barrier. DFT converged those that seemed clearly lower, and ωB97M-V chose among them. B3LYP-D4 binds each of a metal's ligands about 10 kJ/mol more weakly than ωB97M-V. That, and its liking for H₃O⁺, were then allowed for in choosing those forms, the paths and the side wells. All structures are closed shells, so no path by way of radicals, or of the solid's own electrons and holes, was searched.", "structures_and_vibrations": "B3LYP-D4 in PySCF, in a C-PCM continuum of water with SMD's radii (but at least 2 Å for metals), then converged the lowest candidates, followed each saddle downhill to both its ends by relaxations in short steps, and gave the vibrations, by differences of its forces. Its basis is def2-SVP on H to F, and def2-TZVP on heavier atoms without the main groups' f functions, with diffuse functions on N, chalcogens and halogens. Every structure, vibration and energy here is from DFT or beyond. ", "energies": "Final energies are single points by PySCF, in the def2-TZVPD basis with density fitting, in SMD's continuum of water at 25 °C, with SMD18's radii for Br and I and at least 2 Å for each metal. Elements past Kr have def2's scalar-relativistic core potentials, and there is no other relativity, no spin–orbit coupling and no counterpoise correction. The second continuum is C-PCM, with 1.2 times the van der Waals radii (1.32 Å for H, and at least 2.4 Å for metals) and no surface tensions. The values in a vacuum are on the same structures. There most ions with two or more negative charges don't bind their last electrons, which only the basis holds in. CCSD(T) is a composite estimate of its basis limit in a vacuum, with ωB97M-V's solvation energy added: Hartree–Fock in quadruple zeta, MP2's correlation extrapolated from triple and quadruple zeta (both by PySCF), and Psi4's DLPNO-CCSD(T) less its local MP2 in triple zeta, with its normal cut-offs, but for a tight one on pairs and looser ones on triples. The bases are jun-cc-pV(n+d)Z for H, B to F and Al to Cl, cc-pwCVnZ for the d block, and aug-cc-pwCVnZ less its highest diffuse shell for the heavier p block, with core potentials from Cu on. The d block's outer cores and the heavier p block's d shells are correlated, and other cores are frozen. On 14 small reactions of ours, the local approximation was 0.014 eV (0.6% of their mean size) from canonical CCSD(T) on average, and at most 0.04 eV (3%), and bound every complex a little too weakly. ωB97M-V was repeated in def2-QZVPPD, as a check of the basis. Psi4 repeated ωB97M-V as a second code, with PCMSolver's IEF-PCM on the same spheres, in the median of five tilings. It began from PySCF's orbitals in a small basis, and took from PySCF SMD's surface tensions and any core potentials' integrals.", "charges_and_bond_orders": "Charges, Wiberg's bond orders (both in intrinsic atomic orbitals) and frontier levels are ωB97M-V's in SMD. Atoms are numbered by their lines in that point's own structure, and angles are in degrees.", "free_energies": "A free energy adds to each method's energy the zero-point and thermal terms of a rigid rotor and harmonic oscillator, with Grimme's free-rotor entropy for soft modes, at 1 mol/L. Each state is the lowest arrangement that was found for it, with no symmetry number or entropy of conformers, so values are for one bond. Changes of conformer and of hydrogen bonds, the moves of protons away from an intermediate's centre or within the reactants' and products' complexes, and a metal's uptake of water are all taken to be fast.", "barriers_and_rates": "The barrier is the largest rise in free energy along the path, from the separate reactants, their complex, or any intermediate that is reached before that rise's top. B3LYP-D4, with estimated thermal terms, judges which minima off the path are so reached. But where such a minimum seemed deep enough to raise the barrier, and its way in lay within about 30 kJ/mol of that top, ωB97M-V at 25 °C settles it for all methods. Every method's barrier is along the path that is lowest by ωB97M-V, which needn't be its own lowest. Rates are Eyring's, with no tunnelling or recrossing. The continuum is that of pure water at 25 °C at every temperature, which is a rough stand-in for a hot or concentrated bath, and its own entropy is counted in the energy. Bringing molecules together costs a gas's entropy here, so a barrier from the separate reactants probably grows too fast with temperature, by roughly 15 kJ/mol in 100 K, and these rates give no reliable activation energy."}, "known_errors": "These calculations missed their check against measurements, in every method. On 31 measured rates of molecules in water, ωB97M-V's barriers are 13 kJ/mol (17%) off on average, which is over a hundredfold in rate. It orders 49 of 53 clearly different pairs of molecules' rates rightly, but its differences are about as far off as the measured ones are large. Against 19 etch rates of Si, Ge and their compounds, each taken as one site's barrier, it's 27 kJ/mol (30%) off, and orders only 16 of 21 clear pairs rightly, so it doesn't predict selectivities. Its 22 activation energies are 30 kJ/mol (51%) too low on average. No molecule tested an oxidation, fluoride's attack on Si, or any bond of Si or Ge but Si–O, and nothing tested HfO₂, ZrO₂, a low-k film or any III–V compound but AlN. For metals, ωB97M-V's barriers are 15 kJ/mol (29%) too low on average for eight exchanges on dissolved Al and Ga. Against nine etch rates of metals' oxides they are 44 (54%) too low, and order only 8 of 14 clear pairs rightly. In our own tests, three new searches in place of the one, with an earlier and less thorough way of following them up, moved 102 barriers by 4 kJ/mol (6%) on average, 13 of them by over 10, and by at most 26. Converging and vibrating the structures again in a triple-zeta basis on every atom moved 21 smaller cases' barriers by 1.2 kJ/mol (1.4%) on average, and by at most 4. The forces leave out the grid's response. Adding it, on a finer grid, moved 34 structures' free energies by 0.3 kJ/mol on average (0.4% of a typical barrier), and by at most 3.", "separate_reactants": {"about": "The zero of every level is the cluster alone at 1 mol/L, and the etchant together with its waters at 1 mol/L, each in the continuum. Its metal has taken up no more water there, so the other levels include any that it then binds.", "cluster": {"centre": "Sn6", "centre's_charge": 2.03, "centre's_neighbours": [{"atoms": "Sn6–O5", "group": "O(Ga), which leaves", "length_ang": 1.947, "bond_order": 0.76, "charge": -1.02, "hydrogen_bonds_accepted": 0}, {"atoms": "Sn6–O7", "group": "OH", "length_ang": 1.979, "bond_order": 0.71, "charge": -0.91, "hydrogen_bonds_accepted": 0, "angle_from_the_leaving_atom": 117}, {"atoms": "Sn6–O8", "group": "OH", "length_ang": 1.977, "bond_order": 0.72, "charge": -0.91, "hydrogen_bonds_accepted": 0, "angle_from_the_leaving_atom": 114}, {"atoms": "Sn6–O9", "group": "OH", "length_ang": 2.014, "bond_order": 0.6, "charge": -0.88, "hydrogen_bonds_accepted": 1, "angle_from_the_leaving_atom": 103}], "highest_filled_eV": -10.922, "lowest_empty_eV": -0.224}, "etchant_with_its_waters": {"molecules": "H₃PO₄ + 3 H₂O", "highest_filled_eV": -11.023, "imaginary_modes_counted_as_real_per_cm": ["14i"]}}, "mechanism": "binding first: the metal takes a new group, beside its waters or in place of one, and the bond breaks afterwards", "lowest_path_found": [{"point": "the reactants' complex", "molecules": "GaSnH₁₄O₁₀⁺ + H₂PO₄⁻", "free_energy_at_25_C_kJ_per_mol": {"PBE0-D3(BJ)": -67.4, "r²SCAN-D4": -89.9, "LC-ωPBE-D3(BJ)": -72.5}, "energy_without_thermal_terms_by_ωB97M-V_kJ_per_mol": -170.1, "centre": "Sn6", "centre's_charge": 1.98, "centre's_neighbours": [{"atoms": "Sn6–O5", "group": "OH(Ga), which leaves", "length_ang": 2.13, "bond_order": 0.4, "charge": -0.83, "hydrogen_bonds_accepted": 0}, {"atoms": "Sn6–O7", "group": "OH₂", "length_ang": 2.222, "bond_order": 0.32, "charge": -0.69, "hydrogen_bonds_accepted": 1, "angle_from_the_leaving_atom": 86}, {"atoms": "Sn6–O8", "group": "OH₂", "length_ang": 2.185, "bond_order": 0.35, "charge": -0.72, "hydrogen_bonds_accepted": 0, "angle_from_the_leaving_atom": 81}, {"atoms": "Sn6–O9", "group": "OH", "length_ang": 2.014, "bond_order": 0.63, "charge": -0.95, "hydrogen_bonds_accepted": 0, "angle_from_the_leaving_atom": 166}, {"atoms": "Sn6–O16", "group": "OH", "length_ang": 2.049, "bond_order": 0.54, "charge": -0.89, "hydrogen_bonds_accepted": 1, "angle_from_the_leaving_atom": 87}, {"atoms": "Sn6–O17", "group": "OH", "length_ang": 2.015, "bond_order": 0.63, "charge": -0.95, "hydrogen_bonds_accepted": 0, "angle_from_the_leaving_atom": 93}]}, {"point": "saddle 1", "what": "Between the two ends of its descents, Sn6–O12 forms.", "unstable_mode_per_cm": "56i", "that_mode_mostly_changes": ["Sn6–O12"], "free_energy_at_25_C_kJ_per_mol": {"ωB97M-V": -56.0, "PBE0-D3(BJ)": -44.6, "r²SCAN-D4": -69.2, "LC-ωPBE-D3(BJ)": -49.7}, "energy_without_thermal_terms_by_ωB97M-V_kJ_per_mol": -141.7, "centre": "Sn6", "centre's_charge": 1.97, "centre's_neighbours": [{"atoms": "Sn6–O5", "group": "OH(Ga), which leaves", "length_ang": 2.076, "bond_order": 0.47, "charge": -0.82, "hydrogen_bonds_accepted": 0}, {"atoms": "Sn6–O7", "group": "OH", "length_ang": 2.072, "bond_order": 0.52, "charge": -0.88, "hydrogen_bonds_accepted": 1, "angle_from_the_leaving_atom": 83}, {"atoms": "Sn6–O8", "group": "OH", "length_ang": 2.064, "bond_order": 0.53, "charge": -0.88, "hydrogen_bonds_accepted": 1, "angle_from_the_leaving_atom": 86}, {"atoms": "Sn6–O9", "group": "OH", "length_ang": 2.008, "bond_order": 0.65, "charge": -0.96, "hydrogen_bonds_accepted": 0, "angle_from_the_leaving_atom": 134}, {"atoms": "Sn6–O12", "group": "O(P)", "length_ang": 3.105, "bond_order": 0.05, "charge": -1.02, "hydrogen_bonds_accepted": 2, "angle_from_the_leaving_atom": 74}, {"atoms": "Sn6–O15", "group": "OH", "length_ang": 2.004, "bond_order": 0.66, "charge": -0.94, "hydrogen_bonds_accepted": 0, "angle_from_the_leaving_atom": 112}]}, {"point": "intermediate 1", "what": "an intermediate with the bond whole, and a new group other than water on the metal", "molecules": "GaSnH₁₄PO₁₃ + H₂O", "free_energy_at_25_C_kJ_per_mol": {"ωB97M-V": -111.3, "PBE0-D3(BJ)": -101.1, "r²SCAN-D4": -123.9, "LC-ωPBE-D3(BJ)": -108.4}, "energy_without_thermal_terms_by_ωB97M-V_kJ_per_mol": -197.7, "centre": "Sn6", "centre's_charge": 1.97, "centre's_neighbours": [{"atoms": "Sn6–O5", "group": "OH(Ga), which leaves", "length_ang": 2.134, "bond_order": 0.4, "charge": -0.83, "hydrogen_bonds_accepted": 0}, {"atoms": "Sn6–O7", "group": "OH", "length_ang": 2.019, "bond_order": 0.62, "charge": -0.96, "hydrogen_bonds_accepted": 0, "angle_from_the_leaving_atom": 92}, {"atoms": "Sn6–O8", "group": "OH₂", "length_ang": 2.253, "bond_order": 0.3, "charge": -0.72, "hydrogen_bonds_accepted": 0, "angle_from_the_leaving_atom": 79}, {"atoms": "Sn6–O9", "group": "OH", "length_ang": 2.031, "bond_order": 0.58, "charge": -0.9, "hydrogen_bonds_accepted": 1, "angle_from_the_leaving_atom": 168}, {"atoms": "Sn6–O14", "group": "O(P)", "length_ang": 2.091, "bond_order": 0.43, "charge": -1.0, "hydrogen_bonds_accepted": 0, "angle_from_the_leaving_atom": 88}, {"atoms": "Sn6–O17", "group": "OH", "length_ang": 2.045, "bond_order": 0.55, "charge": -0.89, "hydrogen_bonds_accepted": 1, "angle_from_the_leaving_atom": 87}]}, {"point": "saddle 2", "what": "Between the two ends of its descents, Sn6–O5 breaks, H18 moves from O15 to O5 and H28 moves from O17 to O15.", "unstable_mode_per_cm": "613i", "that_mode_mostly_changes": ["O5–H18", "O15–H18"], "free_energy_at_25_C_kJ_per_mol": {"ωB97M-V": -43.1, "PBE0-D3(BJ)": -39.7, "r²SCAN-D4": -65.9, "LC-ωPBE-D3(BJ)": -41.4}, "energy_without_thermal_terms_by_ωB97M-V_kJ_per_mol": -135.3, "centre": "Sn6", "centre's_charge": 1.96, "centre's_neighbours": [{"atoms": "Sn6–O5", "group": "OH(Ga), which leaves", "length_ang": 2.48, "bond_order": 0.2, "charge": -0.74, "hydrogen_bonds_accepted": 1}, {"atoms": "Sn6–O7", "group": "OH", "length_ang": 2.006, "bond_order": 0.64, "charge": -0.95, "hydrogen_bonds_accepted": 0, "angle_from_the_leaving_atom": 175}, {"atoms": "Sn6–O8", "group": "OH₂", "length_ang": 2.158, "bond_order": 0.39, "charge": -0.73, "hydrogen_bonds_accepted": 0, "angle_from_the_leaving_atom": 81}, {"atoms": "Sn6–O9", "group": "OH", "length_ang": 2.033, "bond_order": 0.57, "charge": -0.88, "hydrogen_bonds_accepted": 1, "angle_from_the_leaving_atom": 82}, {"atoms": "Sn6–O13", "group": "O(P)", "length_ang": 2.061, "bond_order": 0.51, "charge": -1.01, "hydrogen_bonds_accepted": 0, "angle_from_the_leaving_atom": 84}, {"atoms": "Sn6–O17", "group": "OH", "length_ang": 2.047, "bond_order": 0.56, "charge": -0.89, "hydrogen_bonds_accepted": 1, "angle_from_the_leaving_atom": 84}], "other_changing_bonds": [{"atoms": "O5–H18", "length_ang": 1.213, "bond_order": 0.41}, {"atoms": "O15–H18", "length_ang": 1.21, "bond_order": 0.42}]}, {"point": "the products' complex", "molecules": "SnH₉PO₉ + GaH₅O₄ + H₂O", "free_energy_at_25_C_kJ_per_mol": {"ωB97M-V": -79.4, "PBE0-D3(BJ)": -77.4, "r²SCAN-D4": -94.4, "LC-ωPBE-D3(BJ)": -79.3}, "energy_without_thermal_terms_by_ωB97M-V_kJ_per_mol": -165.5, "centre": "Sn6", "centre's_charge": 1.96, "centre's_neighbours": [{"atoms": "Sn6–O5", "group": "OH(Ga), which leaves", "length_ang": 5.451, "bond_order": 0, "charge": -0.86, "hydrogen_bonds_accepted": 1}, {"atoms": "Sn6–O3", "group": "OH", "length_ang": 2.032, "bond_order": 0.59, "charge": -0.9, "hydrogen_bonds_accepted": 1}, {"atoms": "Sn6–O7", "group": "OH", "length_ang": 2.012, "bond_order": 0.64, "charge": -0.95, "hydrogen_bonds_accepted": 0}, {"atoms": "Sn6–O8", "group": "OH", "length_ang": 2.045, "bond_order": 0.56, "charge": -0.89, "hydrogen_bonds_accepted": 1}, {"atoms": "Sn6–O9", "group": "OH₂", "length_ang": 2.157, "bond_order": 0.38, "charge": -0.73, "hydrogen_bonds_accepted": 0}, {"atoms": "Sn6–O13", "group": "O(P)", "length_ang": 2.132, "bond_order": 0.4, "charge": -0.98, "hydrogen_bonds_accepted": 1}, {"atoms": "Sn6–O15", "group": "OH₂", "length_ang": 2.24, "bond_order": 0.32, "charge": -0.71, "hydrogen_bonds_accepted": 0}]}], "barrier": {"at_25_C_kJ_per_mol": {"ωB97M-V": 68.2, "PBE0-D3(BJ)": 61.5, "r²SCAN-D4": 58.0, "LC-ωPBE-D3(BJ)": 67.0, "ωB97M-V in C-PCM": 93.6}, "range_over_the_methods_kJ_per_mol": 35.6, "that_range_as_percent_of_ωB97M-V's_barrier": 52, "by_ωB97M-V_it_runs": "from intermediate 1 to saddle 2", "its_parts_by_ωB97M-V_kJ_per_mol": {"energy_in_a_vacuum": 139.9, "the_continuum": -77.5, "zero_point_energy": 0.6, "thermal_enthalpy": -4.8, "minus_T_times_entropy": 10.0}, "the_same_rise_by_the_structures'_B3LYP-D4_kJ_per_mol": 55.9, "the_same_rise_in_repeats_kJ_per_mol": {"ωB97M-V/def2-QZVPPD": 70.9, "ωB97M-V by Psi4": 68.5}}, "rates": [{"celsius": 25, "barrier_by_ωB97M-V_kJ_per_mol": 68.2, "log10_of_the_rate_per_second_with_1_mol_per_L_of_etchant": {"ωB97M-V": 0.8, "PBE0-D3(BJ)": 2.0, "r²SCAN-D4": 2.6, "LC-ωPBE-D3(BJ)": 1.1, "ωB97M-V in C-PCM": -3.6}}, {"celsius": 80, "barrier_by_ωB97M-V_kJ_per_mol": 69.8, "log10_of_the_rate_per_second_with_1_mol_per_L_of_etchant": {"ωB97M-V": 2.5, "PBE0-D3(BJ)": 3.5, "r²SCAN-D4": 4.1, "LC-ωPBE-D3(BJ)": 2.7, "ωB97M-V in C-PCM": -1.2}}, {"celsius": 160, "barrier_by_ωB97M-V_kJ_per_mol": 72.2, "log10_of_the_rate_per_second_with_1_mol_per_L_of_etchant": {"ωB97M-V": 4.2, "PBE0-D3(BJ)": 5.1, "r²SCAN-D4": 5.5, "LC-ωPBE-D3(BJ)": 4.4, "ωB97M-V in C-PCM": 1.2}}], "other_minima": [{"point": "intermediate 2", "what": "an intermediate with the bond whole, and a new group other than water on the metal", "molecules": "GaSnH₁₄PO₁₃ + H₂O", "free_energy_at_25_C_kJ_per_mol": {"ωB97M-V": -101.3, "PBE0-D3(BJ)": -82.8, "r²SCAN-D4": -109.6, "LC-ωPBE-D3(BJ)": -92.0}, "energy_without_thermal_terms_by_ωB97M-V_kJ_per_mol": -193.6, "centre": "Sn6", "centre's_charge": 1.96, "centre's_neighbours": [{"atoms": "Sn6–O5", "group": "OH(Ga), which leaves", "length_ang": 2.141, "bond_order": 0.4, "charge": -0.83, "hydrogen_bonds_accepted": 0}, {"atoms": "Sn6–O7", "group": "OH", "length_ang": 2.043, "bond_order": 0.54, "charge": -0.9, "hydrogen_bonds_accepted": 1, "angle_from_the_leaving_atom": 84}, {"atoms": "Sn6–O8", "group": "OH", "length_ang": 2.015, "bond_order": 0.62, "charge": -0.95, "hydrogen_bonds_accepted": 0, "angle_from_the_leaving_atom": 92}, {"atoms": "Sn6–O9", "group": "OH", "length_ang": 2.038, "bond_order": 0.57, "charge": -0.9, "hydrogen_bonds_accepted": 1, "angle_from_the_leaving_atom": 173}, {"atoms": "Sn6–O12", "group": "O(P)", "length_ang": 2.188, "bond_order": 0.35, "charge": -1.0, "hydrogen_bonds_accepted": 1, "angle_from_the_leaving_atom": 85}, {"atoms": "Sn6–O14", "group": "O(P)", "length_ang": 2.179, "bond_order": 0.37, "charge": -1.04, "hydrogen_bonds_accepted": 0, "angle_from_the_leaving_atom": 83}]}], "ways_into_side_wells": [{"from": "intermediate 1", "to": "intermediate 2", "point": "saddle 3", "what": "Between the two ends of its descents, Sn6–O12 forms and H19 moves from O12 to O3.", "unstable_mode_per_cm": "217i", "that_mode_mostly_changes": ["O3–H19", "O12–H19"], "free_energy_at_25_C_kJ_per_mol": {"ωB97M-V": -87.5, "PBE0-D3(BJ)": -81.5, "r²SCAN-D4": -102.3, "LC-ωPBE-D3(BJ)": -85.8}, "energy_without_thermal_terms_by_ωB97M-V_kJ_per_mol": -165.9, "centre": "Sn6", "centre's_charge": 1.97, "centre's_neighbours": [{"atoms": "Sn6–O5", "group": "OH(Ga), which leaves", "length_ang": 2.115, "bond_order": 0.43, "charge": -0.84, "hydrogen_bonds_accepted": 0}, {"atoms": "Sn6–O7", "group": "OH", "length_ang": 2.027, "bond_order": 0.58, "charge": -0.88, "hydrogen_bonds_accepted": 1, "angle_from_the_leaving_atom": 85}, {"atoms": "Sn6–O8", "group": "OH", "length_ang": 1.996, "bond_order": 0.66, "charge": -0.94, "hydrogen_bonds_accepted": 0, "angle_from_the_leaving_atom": 94}, {"atoms": "Sn6–O9", "group": "OH", "length_ang": 2.028, "bond_order": 0.6, "charge": -0.89, "hydrogen_bonds_accepted": 1, "angle_from_the_leaving_atom": 169}, {"atoms": "Sn6–O12", "group": "OH(P)", "length_ang": 2.613, "bond_order": 0.13, "charge": -0.91, "hydrogen_bonds_accepted": 0, "angle_from_the_leaving_atom": 82}, {"atoms": "Sn6–O14", "group": "O(P)", "length_ang": 2.091, "bond_order": 0.45, "charge": -1.01, "hydrogen_bonds_accepted": 0, "angle_from_the_leaving_atom": 86}], "other_changing_bonds": [{"atoms": "O3–H19", "length_ang": 1.322, "bond_order": 0.31}, {"atoms": "O12–H19", "length_ang": 1.119, "bond_order": 0.51}]}], "net_reaction": {"about": "That bond's reaction with the neutral reagent, between separate molecules in the continuum with no explicit water, each at 1 mol/L but for water, which is pure. Against eight measured equilibria, ωB97M-V's net reactions are 28 kJ/mol (109%) too favourable for the four in which HF replaces a borate's OH, and 6 (47%) off on average for the rest.", "smiles": "O=P(O)(O)O + [OH][Ga]([OH])(<-[OH2])[O][Sn]([OH])([OH])[OH] >> O=P(O)(O)[O][Sn]([OH])([OH])[OH] + [OH][Ga]([OH])([OH])<-[OH2]", "free_energy_at_25_C_kJ_per_mol": {"ωB97M-V": -6.1, "PBE0-D3(BJ)": -5.0, "r²SCAN-D4": -2.2, "LC-ωPBE-D3(BJ)": -6.8, "CCSD(T)": -5.0}, "energy_without_thermal_terms_by_ωB97M-V_kJ_per_mol": 3.6}, "other_saddles_or_held_points": {"about": "These are the structures' own B3LYP-D4 energies, with no thermal terms, above the reactants' complex. None is on the paths above.", "list": [{"between": ["intermediate 1", "an intermediate with the bond whole, and a new group other than water on the metal"], "is_a_saddle": true, "energy_kJ_per_mol": 3.2, "changing_bonds_ang": ["O–H 1.25", "O–H 1.17"]}, {"between": ["intermediate 1", "an intermediate with the bond whole, and a new group other than water on the metal"], "is_a_saddle": true, "energy_kJ_per_mol": 25.3, "changing_bonds_ang": ["O–H 1.64", "O–H 1.21", "O–H 1.21"]}, {"between": ["the products' complex", "an intermediate with the bond whole, and a new group other than water on the metal"], "is_a_saddle": true, "energy_kJ_per_mol": 27.2, "changing_bonds_ang": ["O–Sn 3.24"]}, {"between": ["the reactants' complex", "an intermediate with the bond whole, and a new group other than water on the metal"], "is_a_saddle": true, "energy_kJ_per_mol": 35.6, "changing_bonds_ang": ["Sn–O 2.95"]}, {"between": ["the products' complex", "intermediate 2"], "is_a_saddle": true, "energy_kJ_per_mol": 46.2, "changing_bonds_ang": ["O–Sn 3.49"]}, {"between": ["an intermediate with the bond whole, and a new group other than water on the metal", "an intermediate with the bond whole, and a new group other than water on the metal"], "is_a_saddle": true, "energy_kJ_per_mol": 49.2, "changing_bonds_ang": ["O–H 1.22", "O–H 1.21"]}, {"between": ["the reactants' complex", "an intermediate with the bond whole, and a new group other than water on the metal"], "is_a_saddle": true, "energy_kJ_per_mol": 62.2, "changing_bonds_ang": ["Sn–O 3.13", "O–H 1.03", "O–H 1.52"]}]}, "starts_in_the_search": 9726, "series": ["Sn(OH)₃ bound to a metal through O, in which what changes is the group that leaves", "Sn(OH)₃–OGa(OH)₂(H₂O) with each etchant"], "structures_ang": {"the separate cluster": ["O -2.381 1.336 1.273", "Ga -0.571 1.055 1.256", "O 0.352 1.972 2.545", "O -0.323 -0.885 1.705", "O 0.093 1.187 -0.459", "Sn 0.499 -0.240 -1.719", "O -0.702 -0.440 -3.279", "O 2.225 -0.021 -2.659", "O 0.503 -1.881 -0.553", "H -2.714 1.474 2.173", "H 1.310 1.914 2.405", "H 0.316 -1.042 2.421", "H -0.012 -1.418 0.903", "H -1.635 -0.501 -3.011", "H 2.954 0.146 -2.037", "H 0.086 -2.656 -0.966"], "the reactants' complex": ["O -1.510 1.710 -1.466", "Ga -2.054 0.069 -0.357", "O -3.764 0.228 -0.996", "O -1.388 0.808 1.246", "O -0.546 -0.791 -1.197", "Sn 1.188 -1.705 -0.363", "O 0.896 -0.344 1.369", "O 2.111 0.065 -1.251", "O 2.940 -2.099 0.548", "O 0.942 2.307 -0.865", "P 1.193 3.061 0.442", "O 2.157 2.144 1.342", "O -0.191 3.151 1.228", "O 1.793 4.419 0.362", "O -2.408 -1.785 0.516", "O -0.083 -2.927 0.682", "O 1.529 -2.816 -2.009", "H -0.564 2.008 -1.259", "H -4.319 -0.508 -0.700", "H 1.647 0.968 -1.091", "H -1.936 0.613 2.021", "H -0.029 0.104 1.418", "H 3.040 0.175 -0.987", "H 3.362 -2.878 0.152", "H -2.084 2.483 -1.350", "H -0.348 -0.394 -2.061", "H -0.708 2.287 1.246", "H -1.546 -2.308 0.649", "H -2.849 -1.740 1.379", "H 1.034 -0.802 2.215", "H -0.092 -3.821 0.303", "H 1.856 1.206 1.385", "H 0.729 -2.889 -2.554"], "saddle 1": ["O -0.148 -1.401 1.258", "Ga 0.939 -1.664 -0.421", "O 1.925 -2.205 -1.919", "O 2.542 -1.207 0.746", "O 0.723 0.262 -0.925", "Sn 0.740 2.085 0.069", "O -0.658 2.581 -1.378", "O 2.133 1.219 1.322", "O -0.307 2.852 1.601", "O -4.334 0.502 0.875", "P -2.932 0.407 0.101", "O -1.775 0.564 1.069", "O -2.981 -0.898 -0.644", "O -2.973 1.652 -0.871", "O 2.055 3.367 -0.733", "O 1.081 -3.648 0.247", "O -0.836 -2.164 -1.262", "H 0.380 -1.278 2.062", "H 2.217 -1.431 -2.421", "H 3.374 -1.297 0.254", "H 2.465 -0.222 1.038", "H -0.727 3.544 -1.473", "H 1.899 1.373 2.252", "H -1.073 2.247 1.679", "H -4.440 1.311 1.405", "H -2.044 2.047 -1.093", "H 0.191 0.345 -1.733", "H -0.805 -0.618 1.213", "H 2.889 3.353 -0.238", "H 1.899 -4.088 -0.043", "H 1.039 -3.771 1.210", "H -1.676 -1.639 -1.016", "H -0.782 -2.179 -2.231"], "intermediate 1": ["O -0.986 2.776 -0.104", "Ga -1.749 1.368 1.263", "O -0.299 1.749 2.386", "O -3.381 2.174 1.500", "O -1.622 0.148 -0.227", "Sn -0.341 -1.528 -0.550", "O -1.736 -2.481 -1.656", "O 0.127 -0.275 -2.363", "O 1.133 -2.838 -1.038", "O 3.437 0.502 -0.225", "P 1.942 0.853 0.098", "O 2.028 1.684 1.419", "O 1.283 1.642 -1.016", "O 1.184 -0.454 0.393", "O -2.247 -0.263 2.425", "O 3.510 -1.693 -1.584", "O -0.951 -2.201 1.282", "H -0.781 3.637 0.296", "H 1.083 1.761 1.865", "H -3.450 2.991 0.986", "H -3.197 -0.462 2.401", "H -0.318 1.193 3.179", "H 0.725 -0.712 -2.993", "H 0.815 -3.535 -1.633", "H -1.826 0.600 -1.062", "H -0.131 2.444 -0.504", "H -2.588 -2.020 -1.614", "H 3.519 -0.348 -0.792", "H 0.598 0.555 -2.040", "H 3.563 -1.537 -2.540", "H 2.628 -2.138 -1.435", "H -0.204 -2.504 1.823", "H -1.771 -1.088 2.061"], "saddle 2": ["O -1.498 -0.511 -2.384", "Ga -0.506 1.167 -1.708", "O -2.073 1.723 -0.853", "O 0.096 1.578 -3.386", "O 0.470 -0.159 -0.631", "Sn -0.641 -1.231 1.310", "O -1.619 -1.961 2.902", "O -1.544 0.724 1.456", "O -2.055 -1.621 -0.097", "O 2.577 1.193 3.398", "P 1.678 0.963 2.233", "O 0.686 2.054 1.857", "O 0.925 -0.408 2.369", "O 2.555 0.800 0.860", "O 1.207 -2.231 -1.614", "O 0.547 2.672 -0.720", "O 0.459 -2.864 0.752", "H 0.839 -1.139 -1.244", "H -1.886 1.103 0.566", "H -0.804 1.359 1.709", "H 0.619 2.393 -3.391", "H -1.130 -1.785 3.721", "H 0.596 -2.562 -2.294", "H -1.803 -1.018 -1.562", "H -2.295 -0.302 -2.896", "H 1.307 0.223 -0.266", "H -2.189 -2.579 -0.183", "H 0.977 -2.711 -0.745", "H -2.063 2.679 -0.695", "H 3.293 0.172 0.941", "H 1.456 2.797 -1.039", "H 0.621 2.498 0.269", "H 1.198 -3.015 1.364"], "the products' complex": ["O -1.981 0.664 -1.437", "Ga -0.739 0.303 -2.765", "O 0.801 -2.162 1.530", "O -1.520 -0.561 -4.165", "O 0.327 1.803 -3.032", "Sn -0.218 -0.444 1.904", "O -1.139 -1.152 3.548", "O -1.230 1.329 2.019", "O -1.730 -1.019 0.477", "O 1.957 2.236 -1.136", "P 1.370 1.945 0.278", "O 2.359 2.231 1.364", "O 0.892 0.460 0.324", "O 0.062 2.833 0.380", "O 1.497 0.364 3.097", "O 0.557 -0.903 -1.918", "O -0.361 -3.060 -0.705", "H 0.772 1.805 -3.893", "H -0.398 -4.002 -0.928", "H -1.346 1.623 2.936", "H -0.887 -0.755 -4.872", "H -0.759 -2.005 3.811", "H 1.256 0.702 3.977", "H -1.819 1.535 -1.041", "H -1.864 -0.324 -0.275", "H 1.307 2.073 -1.935", "H -1.500 -1.861 0.014", "H 1.945 1.115 2.607", "H 1.737 -1.974 1.353", "H -0.569 2.405 1.054", "H 0.832 -0.452 -1.069", "H 0.203 -1.793 -1.625", "H 0.184 -2.959 0.122"], "intermediate 2": ["O -0.466 2.784 0.712", "Ga -1.658 1.164 1.090", "O -0.123 0.439 2.240", "O -2.457 1.948 2.582", "O -0.963 0.419 -0.588", "Sn 0.336 -1.223 -1.036", "O -0.767 -2.217 0.368", "O -0.594 -1.588 -2.786", "O 1.737 -2.673 -1.329", "O 3.834 0.532 -0.459", "P 2.271 0.744 -0.403", "O 1.636 -0.377 0.508", "O 2.001 2.140 0.070", "O 1.643 0.356 -1.776", "O -2.618 -0.644 1.242", "O 4.297 -1.899 -1.288", "O -3.153 1.949 -0.175", "H -0.428 3.398 1.463", "H 0.635 0.099 1.675", "H -3.423 1.903 2.545", "H -1.977 -1.374 0.938", "H -0.389 -0.293 2.819", "H -1.413 -1.072 -2.855", "H 1.506 -3.232 -2.087", "H -0.838 1.117 -1.249", "H 0.490 2.554 0.471", "H -0.932 -3.139 0.119", "H 4.088 -0.396 -0.791", "H -2.878 -0.856 2.153", "H 4.643 -1.917 -2.193", "H 3.355 -2.229 -1.358", "H -3.427 1.358 -0.896", "H -3.970 2.226 0.273"], "saddle 3": ["O -0.562 2.618 1.241", "Ga -1.770 0.923 1.360", "O -0.472 0.254 2.568", "O -3.303 1.868 1.698", "O -1.260 0.419 -0.422", "Sn -0.067 -1.199 -1.078", "O -1.286 -2.336 0.074", "O -0.793 -1.152 -2.938", "O 1.304 -2.662 -1.384", "O 3.584 0.047 0.239", "P 2.071 0.457 0.223", "O 1.264 -0.596 1.088", "O 1.917 1.860 0.709", "O 1.503 0.178 -1.204", "O -2.811 -0.853 1.550", "O 3.880 -2.284 -0.808", "O -0.763 2.498 -2.028", "H 0.395 2.377 1.040", "H 0.522 -0.211 1.831", "H -3.134 2.820 1.740", "H -3.709 -0.822 1.183", "H -0.832 -3.105 0.454", "H -1.464 -0.456 -3.031", "H 0.953 -3.538 -1.160", "H -1.080 1.218 -0.993", "H -0.833 3.223 0.531", "H -0.814 -0.479 3.103", "H 3.767 -0.871 -0.183", "H -2.302 -1.549 1.021", "H 4.364 -2.257 -1.648", "H 2.930 -2.477 -1.053", "H -1.335 3.266 -1.871", "H 0.135 2.820 -1.851"]}, "run_times": ["search by a learned potential (OrbMol-v2) plus a model of solvation (33 atoms): 1,008 s on 32 vCPUs (AMD EPYC).", "convergence of saddles, with the descents to their ends, by B3LYP-D4 in C-PCM water, in PySCF, 22 runs (33 atoms): 759 to 2,753 s each on 16 vCPUs (AMD EPYC, Intel Xeon).", "relaxation of the lowest candidates by B3LYP-D4 in C-PCM water, in PySCF, 8 runs (33 atoms): 396 to 1,463 s each on 16 vCPUs (AMD EPYC, Intel Xeon).", "search by a learned potential (OrbMol-v2) plus a model of solvation, 6 runs (14 to 33 atoms): 163 to 3,816 s each on 16 vCPUs (AMD EPYC, Intel Xeon).", "vibrations by B3LYP-D4 in C-PCM water, in PySCF, 18 runs (33 atoms): 793 to 1,212 s each on 32 vCPUs (AMD EPYC, Intel Xeon).", "def2-TZVPD single points in PySCF, in four functionals in SMD water, and in ωB97M-V also in C-PCM and a vacuum, 15 runs (33 atoms): 664 to 1,320 s each on 16 vCPUs (AMD EPYC, Intel Xeon).", "relaxation of the lowest candidates by B3LYP-D4 in C-PCM water, in PySCF, 2 runs (14 to 16 atoms): 271 to 330 s each on 8 vCPUs (AMD EPYC).", "vibrations by B3LYP-D4 in C-PCM water, in PySCF, 4 runs (14 to 17 atoms): 212 to 358 s each on 16 vCPUs (AMD EPYC, Intel Xeon).", "relaxation of the lowest candidates by B3LYP-D4 in C-PCM water, in PySCF, 4 runs (8 to 17 atoms): 66 to 276 s each on 4 vCPUs (AMD EPYC, Intel Xeon).", "def2-TZVPD single points in PySCF, in four functionals in SMD water, and in ωB97M-V also in C-PCM and a vacuum, 6 runs (8 to 17 atoms): 104 to 539 s each on 4 vCPUs (AMD EPYC, Intel Xeon).", "search by a learned potential (OrbMol-v2) plus a model of solvation, 2 runs (8 to 10 atoms): 161 to 220 s each on 4 vCPUs (AMD EPYC).", "vibrations by B3LYP-D4 in C-PCM water, in PySCF, 2 runs (8 to 10 atoms): 79 to 166 s each on 4 vCPUs (AMD EPYC).", "ωB97M-V/def2-QZVPPD single point in SMD water, in PySCF, 7 runs (33 atoms): 358 to 531 s each on 32 vCPUs (AMD EPYC, Intel Xeon).", "ωB97M-V/def2-QZVPPD single point in SMD water, in PySCF, 2 runs (16 to 17 atoms): 103 to 112 s each on 8 vCPUs (AMD EPYC)."]}